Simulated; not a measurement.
{"fragment": "SiICH3", "formula": "SiCH3I", "face": "Mo(110)", "about": "Part of a network of reactions for the thermal atomic layer deposition of Mo on itself. The slab was cut from the crystal at rev-vdW-DF2's lattice (a = 3.149 Å), and is 6.7 Å thick, with its lowest 50% of atoms held. In rev-vdW-DF2's tests of this slab with Cl, CO and an adatom, a finer k-mesh than the energies' moved an energy of adsorption by up to 0.03 eV (1.5%), a wider cell (where the site was the same) by 0.02 eV (0.8%), and more held layers by 0.02 eV (0.9%), where the percentages are of those energies' mean size. ", "method": "Plane-wave PAW DFT. rev-vdW-DF2 made the structures and vibrations, from starts that learned potentials proposed, and r²SCAN+rVV10, optB88-vdW and RPBE are single points on those structures. optB88-vdW is close kin to rev-vdW-DF2, so their agreement shows little, and RPBE has no dispersion, so it binds large fragments too weakly. A star marks what is adsorbed. Each fragment is alone in its cell on a clean face, where a film that grows is crowded and rough. Energies are electronic, with no zero-point energy unless they say so. The slab is Mo64, with its lowest 32 atoms held, in a cell of 1.12 nm² by 25 Å, with a dipole correction. Its k-mesh is 2×2 shifted for structures and 3×3 for energies, which are extrapolated from a Gaussian smearing of 0.2 eV. Each energy had a search for lower electronic states. rev-vdW-DF2's also tested for a magnet, and the other methods have spin only where it found one. Free molecules and solids were relaxed in rev-vdW-DF2 too, in cells and meshes of their own, and each method has one cutoff for them and the slab. Atoms count as bonded within 1.22 times the sum of their covalent radii plus 0.1 Å, and hollows of different stacking aren't told apart. Wavenumbers are with the slab held still, so by the reduced mass the stretch of a bond to one of its atoms is too low, by up to about half where that atom is much the lighter.", "search": "The learned potential PET-MAD relaxed 112 starts, which were made by docking it at random sites. It then tried 64 changes to the lowest. Another learned potential relaxed 144 more starts. DFT relaxed 2 of the proposed structures.", "known_errors": ["Against 9 binding energies of H, O and small molecules on Ru, Rh and Ir, derived from measurements, the mean absolute error was 0.33 eV (29% of the mean size) in rev-vdW-DF2, 0.49 (43%) in r²SCAN+rVV10, 0.33 (29%) in optB88-vdW and 0.29 (25%) in RPBE. In rev-vdW-DF2, all of them were too strong. RPBE's error is mostly that of NH₃ and two alkanes, which it binds too weakly or not at all. In rev-vdW-DF2, 7 differences between them of over 0.2 eV (0.61 on average) were 25% off, and 100% had the right sign. So rev-vdW-DF2 missed our pass mark (0.2 eV and 25%, with differences under 50% off and 85% right in sign). Trends between faces are barely tested. No measured case had a halogen, a precursor or a large ligand, or was on Mo or a compound.", "A random 75 early fragments were searched again, about three times as hard and from another seed. In rev-vdW-DF2 that found a state over 0.1 eV lower (3% of a mean formation energy) in 6 of them, by at most 0.8 eV. The larger ones among them had had about 50 to 65 starts on PET-MAD, where later ones have 112."], "first_starts_that_became_something_else_on_PET-MAD": {"SiCH3* + I*": 109}, "outcome": "No minimum was found in which it stays whole. In rev-vdW-DF2 the lowest of its starts relaxed to SiCH3* + I*.", "run_times": ["a search for a fragment's poses with the learned potential PET-MAD (70 atoms): 314 s on 16 vCPUs (AMD EPYC).", "relaxations with a learned potential, and not DFT (70 atoms): 19 s on one shared H100.", "rev-vdW-DF2 relaxation of a slab, 3 runs (64 to 70 atoms): 29 to 531 s each on 16 vCPUs (AMD EPYC, Intel Xeon).", "rev-vdW-DF2 single point on a slab, with a search for lower electronic states, 2 runs (64 atoms): 20 to 281 s each on 16 vCPUs (AMD EPYC).", "r²SCAN+rVV10 single point on a slab, with a search for lower electronic states (64 atoms): 166 s on 16 vCPUs (AMD EPYC).", "optB88-vdW single point on a slab, with a search for lower electronic states (64 atoms): 41 s on 16 vCPUs (AMD EPYC).", "RPBE single point on a slab, with a search for lower electronic states (64 atoms): 45 s on 16 vCPUs (AMD EPYC)."]}